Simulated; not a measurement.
{"material": "amorphous SrTiO₃", "defect": "interstitial C", "method": "These results are calculated by density functional theory, in the hybrid HSE06 unless a key names another functional. The film is modelled by 6 periodic cells, with no surface, which were chosen from 8 for a low energy and a wide gap. First the learned potential PET-MAD-S 1.6 quenched them from the melt at about 60 K/ps, with springs to keep hot anions from pairing. r²SCAN then aged each by keeping whichever of over 100 local disturbances lowered it, and r²SCAN+rVV10 relaxed it to zero stress. Plain r²SCAN then relaxed its atoms once more. Each site is a random hollow of a cell. The film only relaxes about the defect, and isn't melted or annealed with it, so an impurity that was there during growth may be bonded otherwise. The search can move the defect by a bond or more, and to another place at each charge. Our plane-wave PAW DFT code relaxed each charge at fixed volume and spin, first in r²SCAN (500 eV) from distorted starts and from the neighbouring charges' structures, and then in HSE06 (450 eV) from the best of those, at Γ. Spin–orbit coupling and zero-point motion are left out. Charged cells have Kumagai and Oba's correction, and vertical levels that of Gake et al., both in our own code, with the film's dielectric constants from perturbation theory in r²SCAN, at Γ in one to three of its cells.", "known_error": "In our tests, mostly on vacancies, H and main-group guests in oxides and nitrides, a site's thermodynamic level in HSE06 moved by 0.05 eV in VASP at the same structures (root mean square), by 0.2 in a cell four times as large, and by 0.2 with 60% more starts, which moved a mean of six sites by 0.1. Most hardly moved, and a few by 1 eV or more. Those starts moved HSE06's vertical levels by 0.4 eV, and formation energies in both HSE06 and r²SCAN by 0.2, apart from two sites in Si₃N₄. Where we compared them, HSE06's gaps of such cells lay from about 1.5 eV under measured ones (SiO₂ and AlN) to about 1 over (Nb₂O₅), so whether a level near an edge is in a real film's gap isn't settled.", "check_against_measurements": "In HSE06, eleven vertical levels in amorphous oxides were 0.9 eV from measured absorption, photoemission and detrapping energies (root mean square), which misses our bar of 0.6, though an absorption also has the attraction that these leave out. The error in a change was 1.2 eV, against 2.1 for predicting none. HSE06's thermodynamic levels in two silicate glasses failed against redox potentials in melts: under 80% of pairs were in order, and changes were worse than predicting none. A melt compensates each charge and these cells don't, and the errors follow the defect's charge, by about 1 eV for each unit.", "definitions": "A level is the Fermi level at which two relaxed charges are equal in energy, whatever barrier lies between them. A vertical level keeps the atoms of its first charge, and has no attraction between electron and hole. Each method's edges are its own highest filled and lowest empty levels of the same cell with nothing added. They can be tail states, and they and the film's own traps can lie on the miscoordinated atoms that a fast quench leaves. U is the level at which a charge gains an electron less that at which it loses one. It is given only at sites where every carrier is on or beside the defect, and the spin on the C changes in both steps with no bond between anions made or broken, so its mean needn't be the difference of the mean levels. A carrier counts as spread if under about half of it lies in a sphere of 15 atoms' volume. So small a cell can't hold a shallow, hydrogen-like state. A state with no unpaired electron is spin-restricted. Each method has its own state of each charge, which is the lowest that it found, except that one with a spread carrier has to be 0.7 eV lower to count, and one with a carrier trapped elsewhere 0.5 eV. Charges that weren't tried can be lower, as the film itself can trap further carriers. A bond is any contact within 0.45 Å of the covalent radii's sum that no third atom bridges at over 80°. Formation energies have the Fermi level at the method's own valence edge, and exchange atoms with graphite. They leave out what the glass itself gained, where undoing the defect shows a gain. If the C held all the change, its formal valence would be the charge. An atom's spin or share is that in its Voronoi cell.", "charges_tried": ["+4", "+3", "+2", "+1", "0", "−1", "−2", "−3", "−4"], "site": "3 of 6", "place_angstrom": [0.67, 10.89, 6.73], "the_host_cells_atoms_by_number_of_bonds_in_r2scan": {"O": {"3": 5, "4": 50, "5": 7, "6": 1}, "Sr": {"6": 7, "7": 8, "8": 5, "9": 1}, "Ti": {"4": 3, "5": 11, "6": 7}}, "structure_before_relaxing_made_from_the_r2scan_host": {"lattice_angstrom": [[11.276, 0.061, 0.362], [0.058, 11.04, -0.125], [0.376, -0.13, 12.025]], "positions_angstrom": {"O1": [2.14, 9.88, 2.9], "O2": [3.63, 4.56, 11.23], "O3": [3.22, 4.97, 8.41], "O4": [2.1, 11.0, 0.43], "O5": [11.29, 9.67, 11.74], "O6": [5.73, 1.64, 10.66], "O7": [7.1, 1.14, 0.83], "O8": [6.98, 6.11, 3.68], "O9": [2.59, 9.4, 5.46], "O10": [4.28, 10.55, 9.58], "O11": [4.63, 5.08, 3.17], "O12": [5.54, 3.71, 0.81], "O13": [1.53, 6.75, 10.02], "O14": [5.35, 9.68, 12.7], "O15": [8.97, 7.04, 8.96], "O16": [0.37, 9.31, 8.55], "O17": [8.07, 4.92, 1.52], "O18": [10.39, 0.98, 8.86], "O19": [9.94, 7.05, 2.75], "O20": [-0.15, 11.78, 5.2], "O21": [0.63, 2.52, 0.6], "O22": [6.67, 8.73, 8.62], "O23": [0.37, 2.01, 3.26], "O24": [2.42, 8.28, 0.55], "O25": [10.29, 5.78, 11.93], "O26": [4.2, 2.72, 5.02], "O27": [6.93, 2.51, 6.36], "O28": [7.71, 4.92, 7.4], "O29": [10.54, 0.25, 1.98], "O30": [6.43, 3.23, 3.22], "O31": [10.13, 1.13, 11.49], "O32": [0.64, 5.27, 1.4], "O33": [10.93, 3.56, 9.68], "O34": [10.04, 6.41, 5.45], "O35": [6.11, 11.62, 7.82], "O36": [1.06, 6.45, 7.1], "O37": [7.2, 9.19, 2.48], "O38": [3.29, 2.39, 9.82], "O39": [5.06, 2.98, 8.04], "O40": [6.09, 7.84, 5.69], "O41": [0.86, 4.46, 4.18], "O42": [3.58, 0.94, 7.33], "O43": [8.44, 3.21, 11.34], "O44": [5.76, 6.49, 1.13], "O45": [10.09, 4.33, 3.09], "O46": [8.73, 1.11, 3.95], "O47": [5.36, 5.22, 5.94], "O48": [4.18, 8.35, 2.67], "O49": [6.08, 4.64, 9.6], "O50": [1.18, 0.4, 10.26], "O51": [10.3, 9.67, 4.11], "O52": [8.26, 2.51, 8.84], "O53": [4.23, 1.44, 2.59], "O54": [9.02, 9.31, 6.89], "O55": [5.28, 0.24, 5.3], "O56": [1.52, 2.73, 6.12], "O57": [1.11, 7.37, 3.73], "O58": [2.7, 3.57, 2.29], "O59": [9.91, 3.28, 6.23], "O60": [3.58, 7.83, 8.31], "O61": [3.52, 6.88, 4.87], "O62": [9.04, 9.82, 9.95], "O63": [7.53, 8.25, 11.92], "Sr64": [7.97, 4.18, 5.0], "Sr65": [3.69, 2.02, 12.33], "Sr66": [10.15, 5.21, 7.72], "Sr67": [8.67, 10.24, 0.58], "Sr68": [9.08, 2.47, 1.73], "Sr69": [6.44, 10.2, 10.55], "Sr70": [2.88, 4.71, 5.82], "Sr71": [5.87, 6.55, 7.92], "Sr72": [1.45, 1.84, 8.29], "Sr73": [8.78, 0.91, 6.92], "Sr74": [6.44, 11.49, 3.05], "Sr75": [0.22, 8.78, 1.76], "Sr76": [10.63, 7.65, 10.56], "Sr77": [1.16, 4.5, 11.0], "Sr78": [7.72, 5.71, 11.25], "Sr79": [2.66, 0.68, 4.68], "Sr80": [0.17, 8.72, 6.07], "Sr81": [8.3, 8.18, 4.55], "Sr82": [3.26, 5.99, 1.32], "Sr83": [2.47, 9.2, 10.27], "Sr84": [4.75, 9.56, 6.96], "Ti85": [6.33, 5.07, 2.27], "Ti86": [11.11, 6.03, 4.12], "Ti87": [11.38, 2.72, 5.44], "Ti88": [0.38, 0.63, 0.08], "Ti89": [5.36, 6.47, 4.74], "Ti90": [2.29, 6.6, 8.41], "Ti91": [4.55, 3.09, 3.28], "Ti92": [6.87, 2.4, 11.86], "Ti93": [0.91, 3.57, 2.28], "Ti94": [6.06, 8.39, 1.34], "Ti95": [9.81, 5.61, 1.68], "Ti96": [2.75, 8.32, 4.05], "Ti97": [10.36, 0.39, 3.93], "Ti98": [4.26, 4.02, 9.63], "Ti99": [9.67, 2.36, 10.08], "Ti100": [4.56, 1.1, 8.98], "Ti101": [6.92, 3.5, 8.09], "Ti102": [8.45, 8.73, 8.5], "Ti103": [3.23, 9.59, 1.41], "Ti104": [5.26, 1.64, 6.4], "Ti105": [10.87, 10.64, 9.9], "C106": [0.67, 10.89, 6.73]}}, "gap_in_hse06_ev": 4.63, "gap_in_r2scan_ev": 3.29, "levels": [{"charges": "+4/+3", "above_valence_edge_in_hse06_ev": 3.08, "below_conduction_edge_in_hse06_ev": 1.55, "above_valence_edge_in_r2scan_ev": 2.58, "notes_on_hse06": ["Here a carrier lies mainly on the film's atoms beyond the defect's first neighbours at charge +3, in a trap that the film has anyway or that the defect made."]}, {"charges": "+3/+2", "above_valence_edge_in_hse06_ev": 2.15, "below_conduction_edge_in_hse06_ev": 2.48, "above_valence_edge_in_r2scan_ev": 0.92, "notes_on_hse06": ["Here a carrier lies mainly on the film's atoms beyond the defect's first neighbours at charge +3, in a trap that the film has anyway or that the defect made."]}, {"charges": "+2/+1", "above_valence_edge_in_hse06_ev": 3.97, "below_conduction_edge_in_hse06_ev": 0.66, "above_valence_edge_in_r2scan_ev": 2.89}, {"charges": "+1/0", "above_valence_edge_in_hse06_ev": 3.17, "below_conduction_edge_in_hse06_ev": 1.46, "above_valence_edge_in_r2scan_ev": 2.34}, {"charges": "0/−1", "above_valence_edge_in_hse06_ev": 3.71, "below_conduction_edge_in_hse06_ev": 0.92, "above_valence_edge_in_r2scan_ev": 2.88}, {"charges": "−1/−2", "above_valence_edge_in_hse06_ev": 4.23, "below_conduction_edge_in_hse06_ev": 0.4, "above_valence_edge_in_r2scan_ev": 3.43}, {"charges": "−2/−3", "above_valence_edge_in_hse06_ev": 4.1, "below_conduction_edge_in_hse06_ev": 0.53, "above_valence_edge_in_r2scan_ev": 3.48, "notes_on_hse06": ["Here a carrier lies mainly on the film's atoms beyond the defect's first neighbours at charge −3, in a trap that the film has anyway or that the defect made."]}, {"charges": "−3/−4", "above_valence_edge_in_hse06_ev": 5.15, "below_conduction_edge_in_hse06_ev": -0.52, "above_valence_edge_in_r2scan_ev": 4.08, "notes_on_hse06": ["Here it lies above the conduction edge, so charge −4 is at best metastable.", "Here a carrier lies mainly on the film's atoms beyond the defect's first neighbours at charge −3, in a trap that the film has anyway or that the defect made."]}, {"charges": "+4/+2", "above_valence_edge_in_hse06_ev": 2.61, "below_conduction_edge_in_hse06_ev": 2.02, "above_valence_edge_in_r2scan_ev": 1.75}, {"charges": "+2/0", "above_valence_edge_in_hse06_ev": 3.57, "below_conduction_edge_in_hse06_ev": 1.06, "above_valence_edge_in_r2scan_ev": 2.62}, {"charges": "−1/−3", "above_valence_edge_in_hse06_ev": 4.17, "below_conduction_edge_in_hse06_ev": 0.46, "above_valence_edge_in_r2scan_ev": 3.45, "notes_on_hse06": ["Here a carrier lies mainly on the film's atoms beyond the defect's first neighbours at charge −3, in a trap that the film has anyway or that the defect made."]}], "vertical_levels": [{"from_charge": "+2", "to_charge": "+3", "above_valence_edge_in_hse06_ev": -0.3, "below_conduction_edge_in_hse06_ev": 4.93, "notes_on_hse06": ["Here it lies within the valence band."]}, {"from_charge": "+1", "to_charge": "+2", "above_valence_edge_in_hse06_ev": 1.25, "below_conduction_edge_in_hse06_ev": 3.38}, {"from_charge": "0", "to_charge": "+1", "above_valence_edge_in_hse06_ev": 1.93, "below_conduction_edge_in_hse06_ev": 2.7}, {"from_charge": "0", "to_charge": "−1", "above_valence_edge_in_hse06_ev": 4.87, "below_conduction_edge_in_hse06_ev": -0.24, "notes_on_hse06": ["Here it lies within the conduction band."]}, {"from_charge": "−1", "to_charge": "0", "above_valence_edge_in_hse06_ev": 2.57, "below_conduction_edge_in_hse06_ev": 2.06}, {"from_charge": "−2", "to_charge": "−1", "above_valence_edge_in_hse06_ev": 3.15, "below_conduction_edge_in_hse06_ev": 1.48}, {"from_charge": "−4", "to_charge": "−3", "above_valence_edge_in_hse06_ev": 2.83, "below_conduction_edge_in_hse06_ev": 1.8}], "u_by_charge_in_hse06_ev": {"+1": -0.8, "0": 0.54, "−1": 0.53}, "states_in_hse06": [{"charge": "+4", "unpaired_electrons": 0, "lowest_of_the_charges_tried_at_fermi_levels": "below 2.61 eV", "formation_energy_in_r2scan_ev": -4.75, "correction_included_in_hse06_ev": 1.52, "bonds_of_the_added_C": "O at 1.24, O at 1.29, O at 1.31 Å", "unpaired_electrons_tried_in_either_method": [0], "starts": {"HSE06": 1, "r²SCAN": 14}, "largest_force_ev_per_angstrom": 0.03, "relaxed_positions_of_atoms_that_moved_over_0.15_angstrom": {"O1": [2.41, 9.93, 2.91], "O4": [2.08, 11.09, 0.3], "O9": [1.03, 10.92, 6.45], "O14": [5.37, 9.64, 12.94], "O16": [0.36, 9.11, 8.63], "O18": [10.57, 0.67, 8.19], "O20": [-0.71, 11.92, 5.49], "O23": [0.29, 1.91, 3.39], "O24": [2.54, 8.42, 0.65], "O28": [7.56, 4.92, 7.32], "O31": [10.11, 1.13, 11.26], "O34": [10.24, 6.51, 5.42], "O36": [1.14, 6.33, 7.13], "O37": [7.33, 9.1, 2.44], "O40": [6.26, 8.08, 5.57], "O46": [8.66, 0.98, 3.8], "O47": [4.66, 6.0, 5.83], "O48": [4.35, 7.82, 3.3], "O51": [10.56, 9.77, 4.12], "O54": [9.11, 9.13, 6.9], "O57": [1.32, 7.26, 3.66], "O59": [9.93, 3.57, 6.15], "O61": [2.81, 9.05, 5.49], "O62": [9.06, 9.89, 9.81], "Sr68": [8.92, 2.53, 1.8], "Sr72": [1.57, 1.97, 8.34], "Sr73": [8.24, 0.59, 7.02], "Sr74": [6.35, 11.37, 3.02], "Sr79": [2.7, 0.67, 4.85], "Sr80": [0.33, 8.46, 6.16], "Sr81": [8.5, 8.21, 4.54], "Ti87": [11.34, 2.98, 5.37], "Ti88": [0.28, 0.71, -0.06], "Ti89": [5.46, 6.88, 4.57], "Ti94": [6.21, 8.34, 1.29], "Ti96": [2.76, 8.41, 3.91], "Ti99": [9.56, 2.52, 10.16], "Ti103": [3.19, 9.93, 1.23], "Ti105": [10.91, 10.49, 9.83], "C106": [-0.08, 11.47, 6.53]}}, {"charge": "+3", "unpaired_electrons": 1, "carriers": "some trapped elsewhere in the film", "formation_energy_in_r2scan_ev": -2.17, "correction_included_in_hse06_ev": 1.22, "bonds_of_the_added_C": "O at 1.24, O at 1.29, O at 1.31 Å", "atoms_with_most_spin": [{"atom": "Ti88", "spin": 0.86, "from_the_added_atom_angstrom": 5.3, "bonds": "O at 1.93, O at 2.02, O at 2.07, O at 2.08, O at 2.20, O at 2.21 Å"}], "other_minima": [{"uncorrected_energy_over_this_in_hse06_ev": 0.99, "unpaired_electrons": 1, "carriers": "on or beside the defect"}], "unpaired_electrons_tried_in_either_method": [1], "starts": {"HSE06": 3, "r²SCAN": 27}, "largest_force_ev_per_angstrom": 0.017, "relaxed_positions_of_atoms_that_moved_over_0.15_angstrom": {"O1": [2.4, 9.94, 2.91], "O4": [2.23, 11.05, 0.28], "O9": [1.02, 10.92, 6.45], "O14": [5.42, 9.61, 12.9], "O16": [0.32, 9.05, 8.6], "O18": [10.55, 0.65, 8.18], "O20": [-0.71, 11.92, 5.49], "O23": [0.31, 1.91, 3.41], "O24": [2.54, 8.38, 0.67], "O28": [7.54, 4.92, 7.28], "O31": [10.07, 1.1, 11.18], "O34": [10.24, 6.51, 5.41], "O36": [1.13, 6.32, 7.14], "O37": [7.34, 9.12, 2.44], "O40": [6.25, 8.07, 5.56], "O46": [8.65, 1.06, 3.83], "O47": [4.64, 6.0, 5.83], "O48": [4.35, 7.83, 3.3], "O50": [1.12, 0.33, 10.07], "O51": [10.53, 9.79, 4.12], "O54": [9.08, 9.12, 6.88], "O56": [1.4, 2.64, 6.1], "O57": [1.31, 7.29, 3.68], "O59": [9.92, 3.55, 6.15], "O61": [2.8, 9.07, 5.49], "O62": [9.02, 9.87, 9.78], "Sr72": [1.56, 1.95, 8.35], "Sr73": [8.24, 0.59, 7.0], "Sr79": [2.67, 0.67, 4.84], "Sr80": [0.32, 8.46, 6.15], "Sr81": [8.5, 8.2, 4.53], "Ti87": [11.35, 2.99, 5.37], "Ti88": [0.27, 0.69, -0.11], "Ti89": [5.45, 6.87, 4.56], "Ti94": [6.24, 8.33, 1.29], "Ti96": [2.76, 8.43, 3.91], "Ti97": [10.3, 0.45, 3.79], "Ti99": [9.55, 2.52, 10.12], "Ti103": [3.21, 9.9, 1.23], "Ti105": [10.91, 10.45, 9.82], "C106": [-0.09, 11.46, 6.53]}}, {"charge": "+2", "unpaired_electrons": 0, "carriers": "on or beside the defect", "lowest_of_the_charges_tried_at_fermi_levels": "above 2.61 eV and below 3.57 eV", "formation_energy_in_r2scan_ev": -1.24, "correction_included_in_hse06_ev": 0.42, "bonds_of_the_added_C": "O at 1.25, O at 1.30, Ti at 2.18 Å", "unpaired_electrons_tried_in_either_method": [0, 2], "starts": {"HSE06": 1, "r²SCAN": 40}, "largest_force_ev_per_angstrom": 0.02, "relaxed_positions_of_atoms_that_moved_over_0.15_angstrom": {"O1": [2.38, 9.71, 2.89], "O3": [3.43, 5.18, 8.33], "O9": [1.12, 11.2, 6.46], "O14": [5.36, 9.62, 12.87], "O15": [8.97, 6.92, 9.07], "O18": [10.23, 0.99, 8.92], "O20": [-0.68, 11.18, 5.27], "O23": [0.4, 1.91, 3.5], "O28": [7.39, 5.08, 7.04], "O34": [10.11, 6.26, 5.43], "O46": [8.62, 1.16, 3.66], "O47": [3.65, 6.77, 5.11], "O48": [4.49, 8.05, 3.06], "O49": [6.11, 4.77, 9.5], "O51": [10.05, 9.7, 3.71], "O52": [8.4, 2.93, 8.71], "O54": [9.0, 9.09, 6.95], "O56": [0.98, 3.46, 6.65], "O59": [9.75, 3.13, 6.1], "O60": [3.47, 7.99, 8.29], "O61": [2.71, 9.29, 5.46], "Sr64": [8.03, 4.07, 4.8], "Sr67": [8.69, 10.19, 0.72], "Sr71": [5.67, 6.65, 7.82], "Sr73": [8.5, 0.87, 7.12], "Sr79": [2.82, 0.55, 4.59], "Sr80": [0.24, 8.72, 6.28], "Ti87": [11.38, 2.95, 5.58], "Ti89": [5.28, 6.88, 4.26], "Ti96": [2.81, 8.2, 4.15], "Ti97": [10.19, 0.41, 3.76], "Ti101": [6.9, 3.67, 7.95], "Ti102": [8.43, 8.58, 8.56], "Ti103": [3.17, 9.77, 1.25], "C106": [0.31, 11.86, 5.78]}}, {"charge": "+1", "unpaired_electrons": 1, "carriers": "on or beside the defect", "formation_energy_in_r2scan_ev": 1.64, "correction_included_in_hse06_ev": 0.17, "bonds_of_the_added_C": "O at 1.20, Ti at 2.20, Sr at 2.76 Å", "atoms_with_most_spin": [{"atom": "C106", "spin": 0.53}, {"atom": "O20", "spin": 0.21, "from_the_added_atom_angstrom": 1.2, "bonds": "C at 1.20, Sr at 2.61, Sr at 2.70, Sr at 2.78 Å"}, {"atom": "Ti97", "spin": 0.14, "from_the_added_atom_angstrom": 2.2, "bonds": "O at 1.76, O at 1.79, O at 1.89, O at 2.07, C at 2.20 Å"}], "other_minima": [{"uncorrected_energy_over_this_in_hse06_ev": 0.06, "unpaired_electrons": 1}], "unpaired_electrons_tried_in_either_method": [1], "starts": {"HSE06": 3, "r²SCAN": 43}, "largest_force_ev_per_angstrom": 0.03, "relaxed_positions_of_atoms_that_moved_over_0.15_angstrom": {"O3": [3.37, 5.05, 8.46], "O9": [2.76, 9.35, 5.46], "O15": [9.02, 6.96, 9.12], "O20": [0.63, 11.07, 6.06], "O36": [1.08, 6.34, 7.2], "O41": [0.98, 4.64, 4.2], "O46": [8.66, 1.32, 3.82], "O51": [10.21, 9.88, 4.16], "O54": [9.03, 9.14, 6.99], "Sr68": [9.03, 2.54, 1.59], "Sr73": [8.45, 0.71, 7.17], "Sr75": [0.22, 8.91, 1.86], "Sr80": [0.24, 8.49, 6.23], "Ti87": [11.47, 3.16, 5.28], "Ti97": [10.25, 0.57, 3.83], "Ti102": [8.46, 8.61, 8.6], "C106": [-0.33, 11.43, 5.44]}}, {"charge": "0", "unpaired_electrons": 0, "carriers": "on or beside the defect", "lowest_of_the_charges_tried_at_fermi_levels": "above 3.57 eV and below 3.71 eV", "formation_energy_in_r2scan_ev": 3.99, "bonds_of_the_added_C": "O at 1.25, Ti at 2.12, Ti at 2.25, Sr at 2.95 Å", "other_minima": [{"uncorrected_energy_over_this_in_hse06_ev": 0.02, "unpaired_electrons": 2}], "unpaired_electrons_tried_in_either_method": [0, 2], "starts": {"HSE06": 2, "r²SCAN": 40}, "largest_force_ev_per_angstrom": 0.021, "relaxed_positions_of_atoms_that_moved_over_0.15_angstrom": {"O3": [3.42, 5.14, 8.42], "O9": [2.8, 9.36, 5.39], "O20": [0.73, 11.14, 6.08], "O23": [0.48, 1.97, 3.48], "O56": [1.04, 3.46, 6.6], "O59": [9.73, 3.23, 6.18], "Sr72": [1.4, 1.74, 8.17], "Sr73": [8.58, 0.88, 7.02], "Sr79": [2.79, 0.6, 4.54], "Ti87": [11.34, 3.05, 5.55], "C106": [0.07, 11.94, 5.38]}}, {"charge": "−1", "unpaired_electrons": 1, "carriers": "on or beside the defect", "lowest_of_the_charges_tried_at_fermi_levels": "above 3.71 eV and below 4.17 eV", "formation_energy_in_r2scan_ev": 6.87, "correction_included_in_hse06_ev": 0.05, "bonds_of_the_added_C": "O at 1.31, Ti at 2.06, Ti at 2.18, Sr at 2.73, Sr at 2.91 Å", "atoms_with_most_spin": [{"atom": "C106", "spin": 0.47}, {"atom": "O20", "spin": 0.22, "from_the_added_atom_angstrom": 1.3, "bonds": "C at 1.31, Sr at 2.44, Sr at 2.55, Sr at 2.77 Å"}], "other_minima": [{"uncorrected_energy_over_this_in_hse06_ev": 0.11, "unpaired_electrons": 3, "carriers": "some trapped elsewhere in the film"}, {"uncorrected_energy_over_this_in_hse06_ev": 0.31, "unpaired_electrons": 1}], "unpaired_electrons_tried_in_either_method": [1, 3], "starts": {"HSE06": 5, "r²SCAN": 36}, "largest_force_ev_per_angstrom": 0.028, "relaxed_positions_of_atoms_that_moved_over_0.15_angstrom": {"O3": [3.42, 5.13, 8.41], "O9": [2.81, 9.31, 5.39], "O20": [0.67, 11.08, 6.21], "O23": [0.26, 2.13, 3.26], "O41": [0.97, 4.53, 4.1], "O56": [1.02, 3.45, 6.57], "O59": [9.74, 3.24, 6.15], "Sr66": [10.27, 5.1, 7.7], "Sr72": [1.37, 1.71, 8.12], "Ti87": [11.35, 2.95, 5.51], "C106": [0.2, 11.89, 5.3]}}, {"charge": "−2", "unpaired_electrons": 0, "carriers": "on or beside the defect", "formation_energy_in_r2scan_ev": 10.3, "correction_included_in_hse06_ev": 0.32, "bonds_of_the_added_C": "O at 1.36, Ti at 1.92, Ti at 2.16, Sr at 2.65, Sr at 2.83 Å", "other_minima": [{"uncorrected_energy_over_this_in_hse06_ev": -0.22, "unpaired_electrons": 2, "carriers": "some trapped elsewhere in the film"}], "unpaired_electrons_tried_in_either_method": [0, 2], "starts": {"HSE06": 3, "r²SCAN": 37}, "largest_force_ev_per_angstrom": 0.037, "relaxed_positions_of_atoms_that_moved_over_0.15_angstrom": {"O3": [3.43, 5.12, 8.4], "O9": [2.87, 9.24, 5.4], "O18": [10.26, 0.93, 8.94], "O20": [0.77, 11.0, 6.17], "O23": [0.06, 2.25, 3.16], "O41": [0.98, 4.59, 4.06], "O45": [10.08, 4.54, 3.13], "O56": [1.0, 3.48, 6.54], "O59": [9.69, 3.26, 6.14], "O61": [3.53, 6.76, 4.71], "Sr66": [10.3, 5.08, 7.65], "Sr72": [1.31, 1.66, 8.03], "Sr79": [2.7, 0.5, 4.77], "Ti87": [11.31, 2.84, 5.51], "C106": [0.23, 11.93, 5.33]}}, {"charge": "−3", "unpaired_electrons": 1, "carriers": "some trapped elsewhere in the film", "lowest_of_the_charges_tried_at_fermi_levels": "above 4.17 eV", "formation_energy_in_r2scan_ev": 13.77, "correction_included_in_hse06_ev": 0.69, "bonds_of_the_added_C": "O at 1.36, Ti at 1.91, Ti at 2.20, Sr at 2.65, Sr at 2.84 Å", "atoms_with_most_spin": [{"atom": "Ti88", "spin": 0.85, "from_the_added_atom_angstrom": 5.5, "bonds": "O at 1.93, O at 1.96, O at 2.10, O at 2.13, O at 2.13, O at 2.24 Å"}], "other_minima": [{"uncorrected_energy_over_this_in_hse06_ev": 0.08, "unpaired_electrons": 1}], "unpaired_electrons_tried_in_either_method": [1], "starts": {"HSE06": 3, "r²SCAN": 35}, "largest_force_ev_per_angstrom": 0.025, "relaxed_positions_of_atoms_that_moved_over_0.15_angstrom": {"O3": [3.42, 5.12, 8.39], "O4": [2.29, 10.95, 0.37], "O9": [2.91, 9.25, 5.38], "O18": [10.25, 0.92, 8.92], "O19": [9.94, 7.17, 2.65], "O20": [0.8, 10.98, 6.17], "O23": [0.07, 2.25, 3.18], "O41": [0.97, 4.59, 4.1], "O45": [10.08, 4.52, 3.1], "O48": [4.3, 8.26, 2.64], "O51": [10.39, 9.76, 4.21], "O56": [0.99, 3.49, 6.57], "O59": [9.69, 3.26, 6.13], "O61": [3.52, 6.75, 4.77], "Sr66": [10.3, 5.08, 7.63], "Sr72": [1.31, 1.66, 8.02], "Sr79": [2.7, 0.5, 4.75], "Ti96": [2.88, 8.27, 3.95], "C106": [0.25, 11.93, 5.36]}}, {"charge": "−4", "unpaired_electrons": 0, "carriers": "on or beside the defect", "formation_energy_in_r2scan_ev": 17.86, "correction_included_in_hse06_ev": 1.33, "bonds_of_the_added_C": "Ti at 1.88, Ti at 2.16, Sr at 2.61, Sr at 2.78, Sr at 2.80 Å", "unpaired_electrons_tried_in_either_method": [0, 2], "starts": {"HSE06": 1, "r²SCAN": 33}, "largest_force_ev_per_angstrom": 0.014, "relaxed_positions_of_atoms_that_moved_over_0.15_angstrom": {"O1": [2.29, 9.92, 2.86], "O3": [3.61, 5.2, 8.51], "O5": [11.12, 9.55, 11.75], "O6": [5.34, 2.07, 10.45], "O7": [6.93, 1.15, 0.15], "O8": [7.04, 6.0, 3.79], "O10": [4.16, 10.73, 9.69], "O12": [5.88, 3.75, 0.66], "O13": [1.67, 6.72, 10.08], "O17": [8.26, 4.98, 1.68], "O18": [10.21, 0.92, 9.08], "O19": [10.11, 7.09, 2.66], "O20": [-1.63, 13.21, 3.63], "O21": [0.82, 2.52, 0.58], "O23": [1.03, 2.38, 3.54], "O27": [6.9, 2.37, 6.43], "O28": [7.68, 4.79, 7.48], "O29": [10.83, 0.32, 2.12], "O31": [10.18, 1.18, 11.73], "O32": [0.75, 5.34, 1.11], "O35": [5.91, 11.6, 7.86], "O36": [1.21, 6.35, 7.25], "O37": [7.09, 8.9, 2.48], "O38": [3.01, 2.55, 9.55], "O41": [1.39, 5.04, 3.88], "O42": [3.46, 0.99, 7.23], "O43": [8.62, 3.37, 11.43], "O45": [10.46, 4.54, 3.15], "O46": [8.3, 0.39, 2.97], "O49": [6.2, 4.51, 9.7], "O51": [10.05, 9.56, 4.0], "O52": [7.96, 2.31, 9.27], "O54": [8.93, 9.16, 6.93], "O56": [0.98, 3.24, 6.28], "O57": [1.08, 7.67, 3.78], "O58": [2.94, 3.7, 2.12], "O59": [9.6, 3.0, 6.67], "O60": [3.57, 8.01, 8.35], "O63": [7.4, 8.31, 11.84], "Sr64": [8.06, 3.99, 5.07], "Sr66": [10.37, 5.0, 7.64], "Sr67": [8.59, 10.26, 0.73], "Sr68": [8.71, 2.5, 1.84], "Sr72": [1.17, 1.69, 8.02], "Sr73": [8.69, 0.77, 7.2], "Sr74": [6.09, 11.14, 2.93], "Sr75": [0.26, 8.93, 1.77], "Sr76": [10.75, 7.56, 10.42], "Sr77": [1.28, 4.37, 10.9], "Sr79": [2.46, 0.72, 4.62], "Sr80": [0.09, 9.03, 5.89], "Ti85": [6.48, 5.02, 2.29], "Ti86": [11.2, 6.18, 4.09], "Ti87": [10.95, 2.43, 5.51], "Ti88": [0.38, 0.83, 0.17], "Ti90": [2.45, 6.63, 8.48], "Ti92": [6.9, 2.58, 11.4], "Ti93": [1.13, 3.76, 2.49], "Ti95": [10.08, 5.64, 1.6], "Ti97": [9.99, 0.34, 3.88], "Ti98": [4.35, 3.92, 9.7], "Ti99": [9.67, 2.34, 10.26], "Ti100": [4.33, 1.18, 8.92], "Ti105": [10.84, 10.57, 10.05], "C106": [-0.17, 11.55, 5.26]}}]}